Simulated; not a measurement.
{"formula": "C2H8AsNO3", "space_group": "P2_1", "property": "refractive index and optical absorption", "method": {"name": "r²SCAN+rVV10 by independent particles, moved to HSE06's gap, without excitons, local fields, phonons or spin–orbit coupling", "program": "dft", "known_error": "In our tests on 54 crystals with direct gaps over 1.2 eV, it missed the refractive index measured below the gap by 3% on average, while Abbe numbers were about a quarter too high, and absorption near the edge was often only half the measured."}, "notes": ["Local fields would lower the index and the absorption most for light polarised perpendicular to its chains.", "Coordinates of k are in the reciprocal axes of the conventional cell.", "The remaining notes are on the crystal's structure and ground state.", "The gap in r²SCAN+rVV10 is typically 20 to 30% too narrow, by our tests."], "values": {"refractive_index_at_long_wavelengths": 1.66, "electronic_permittivity": 2.76, "refractive_index_at_589_nm": 1.68, "refractive_index_at_589_nm_by_polarisation": {"along b": 1.67, "nearly perpendicular to the ab plane": 1.68, "at 5° from a": 1.7}, "birefringence_at_long_wavelengths": 0.029, "birefringence_at_589_nm": 0.032, "abbe_number": 43, "onset_of_direct_absorption_at_1_per_μm_eV": 5.35, "onset_above_band_gap_eV": 0.02, "onset_of_direct_absorption_at_10_per_μm_eV": 5.99, "direct_absorption_at_589_nm_per_μm": 0, "efficiency_of_an_ideal_solar_cell_0.5_μm_thick_by_direct_absorption_percent": 0.0}, "structure": {"cell": {"a": 4.681, "b": 18.615, "c": 6.097, "beta": 91.95}, "sites": [["C", "2a", 0.0286, 0, 0.3383], ["C", "2a", 0.0872, 0.452, 0.8429], ["C", "2a", 0.4664, 0.3733, 0.3058], ["C", "2a", 0.459, 0.815, 0.8568], ["H", "2a", 0.0444, 0.1076, 0.4094], ["H", "2a", -0.0043, 0.933, 0.8506], ["H", "2a", 0.0693, 0.3961, 0.786], ["H", "2a", 0.0954, 0.4936, 0.5151], ["H", "2a", 0.1081, 0.3296, 0.4111], ["H", "2a", 0.1918, 0.088, 0.1692], ["H", "2a", 0.1761, 0.5889, 0.8121], ["H", "2a", 0.2512, 0.9867, 0.3803], ["H", "2a", 0.2419, 0.8227, 0.9121], ["H", "2a", 0.315, 0.4639, 0.8755], ["H", "2a", 0.293, 0.7381, 0.6468], ["H", "2a", 0.3447, 0.2394, 0.3436], ["H", "2a", 0.3933, 0.3164, 0.0009], ["H", "2a", 0.4109, 0.8647, 0.5393], ["H", "2a", 0.4781, 0.6996, 0.859], ["H", "2a", 0.4721, 0.9253, 0.76], ["As", "2a", -0.0025, 0.7174, 0.2542], ["As", "2a", 0.5013, 0.1002, 0.7807], ["O", "2a", 0.033, 0.2495, 0.4833], ["O", "2a", 0.0729, 0.9642, 0.9677], ["O", "2a", 0.1346, 0.1259, 0.7084], ["O", "2a", 0.1691, 0.3762, 0.3438], ["O", "2a", 0.3675, 0.6901, 0.2857], ["O", "2a", 0.5066, 0.1091, 0.0607], ["N", "2a", 0.0194, 0.0765, 0.2701], ["N", "2a", 0.474, 0.7434, 0.7515]], "relaxed_in": "r²SCAN+rVV10", "starting_structure": "a measured one from the Crystallography Open Database"}, "ground_state": {"method": "r²SCAN+rVV10", "program": "dft", "energy_above_hull_meV_per_atom": 114, "magnetic_order": "none"}, "notes_on_the_results": {"notes": ["Every transition is moved up by 0.93 eV, which makes the least direct gap 5.34 eV, as in HSE06. That is also its band gap.", "The transition across r²SCAN+rVV10's least direct gap, at the zone-boundary point k = (0, 0, 0.5), is weak: its Kane energy 2|p|²/m is 0.51 eV, as a mean over polarisations. The first transition at that point whose mean Kane energy is 1 eV or more lies 0.66 eV higher.", "Some polarisation reaches 1 per μm at 5.34 eV, and at 5.84 eV all of them do, a spread of 0.51 eV. The first polarisation lies at 17° from a and the last at 8° from c, 83° apart.", "Up to 12 eV, the mean ε₂, smoothed, has 5 peaks, of which the lowest in energy and the most prominent are 1.5 at 6.2 eV, 1.8 at 7.0 eV, 1.9 at 7.6 eV and 1.8 at 8.3 eV.", "The onsets share the error of HSE06's gap. In our tests on crystals other than halides to which it gave 4 to 6 eV, HSE06 missed 14 measured band gaps by 0.4 eV on average, nearly always too narrow, and 28 edges of absorption by as much, either way."]}, "run_times": {"this_property": ["HSE06 single point with band energies (60 atoms, 12 k-points, bands at 6 k-points): 51 s on 16 vCPUs (AMD EPYC).", "r²SCAN+rVV10 single point with independent-particle optics, 2 runs (60 atoms, 36 k-points): 48 s (1 k-point for the optics, 88 empty bands) and 11 min (136 empty bands) on 16 vCPUs (AMD EPYC).", "Together these used 3.4 vCPU-hours."]}}